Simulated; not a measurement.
{"formula": "Pt2CuSn", "space_group": "I4/mmm", "property": "electric field gradients and quadrupole couplings", "method": {"name": "r²SCAN", "program": "dft", "known_error": "These runs use's own PAW data, which differ from the ground state's."}, "notes": ["The gradients are for atoms at rest. Vzz is the tensor's principal value of largest size. A coupling is the size of eQVzz/h, for the isotope's tabulated quadrupole moment Q (Stone, IAEA, INDC(NDS)-0833, 2021).", "Spin–orbit coupling is left out, which can move the gradients at and beside Pt and Sn. In our tests it moved some heavy elements' by next to nothing, and Bi's in Bi₂Se₃ by over half.", "We haven't compared a gradient at Pt with measurement, so the known error doesn't cover it."], "caution": "Some of these results are doubtful; see the notes after them.", "values": {"sites": {"Pt": {"Vzz_1e21_V_per_m2": 12.3, "asymmetry": 0.0, "Vzz_axis": "along c"}, "Cu": {"Vzz_1e21_V_per_m2": -3.7, "asymmetry": 0.0, "isotope": "63Cu", "quadrupole_coupling_size_MHz": 19.7, "highest_NQR_line_MHz": 9.85}, "Sn": {"Vzz_1e21_V_per_m2": -5.34, "asymmetry": 0.0}}}, "structure": {"cell": {"a": 4.03, "c": 7.637}, "sites": [["Pt", "4d", 0, 0.5, 0.25], ["Cu", "2a", 0, 0, 0], ["Sn", "2b", 0, 0, 0.5]], "relaxed_in": "r²SCAN", "starting_structure": "a calculated one from the Alexandria database"}, "ground_state": {"method": "r²SCAN", "program": "dft", "energy_above_hull_meV_per_atom": 43, "magnetic_order": "none"}, "notes_on_the_results": {"notes": ["By Löwdin's projections in the DFT code, Pt's d orbitals hold 9.13 electrons, and dxy + dx²−y² − (dxz + dyz)/2 − dz² is −0.03, with z along the axis of Vzz. These counts move charge from anions to cations, so they compare only between sites with like neighbours, and to about 0.03 electron. A positive imbalance makes Vzz more positive, but uneven p orbitals, which aren't counted, often outweigh it.", "The gradient at Pt is what is left of large parts that cancel.", "At Cu and Sn, a coarser mesh of k-points may change the gradient by up to a quarter, or by 0.04 × 10²¹ V/m² where it is small."]}, "run_times": {"this_property": ["r²SCAN single point with electric field gradients (4 atoms, 16,000 k-points): 55 s on 4 vCPUs (Intel Xeon).", "r²SCAN single point with electric field gradients on a coarser k-mesh as a check (4 atoms, 6,400 k-points): 39 s on 4 vCPUs (Intel Xeon).", "r²SCAN single point (4 atoms, 3,456 k-points): 23 s on 4 vCPUs (AMD EPYC).", "Together these used 7.8 vCPU-minutes."]}}